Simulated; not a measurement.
{"formula": "Pr7BBr12", "space_group": "R-3", "property": "band gap", "method": {"name": "HSE06, without phonons or spin–orbit coupling", "program": "our DFT code", "known_error": "In our tests HSE06 left no gap in two magnets that are measured to have one of about 1 eV or more."}, "notes": ["The calculation keeps the crystal's symmetry, so it could miss a gap that needs orbitals or charges to order, or atoms to pair.", "The remaining notes are on the crystal's structure and ground state.", "Pr is calculated as trivalent, with its 4f electrons held in the core, so their moment and levels are left out. Its PAW file is pslibrary's, regenerated with an added f projector that was set by agreement with VASP.", "Without a U, r²SCAN+rVV10 can turn an insulating oxide or halide with moments into a metal.", "r²SCAN+rVV10 can give a metal moments that are too large, or that the real one lacks, and can choose the wrong order."], "values": {"band_gap_eV": 0.0, "sizes_of_the_largest_moments_within_atomic_spheres_μB": {"B": 0.12, "Pr": 0.1}}, "structure": {"cell": {"a": 14.919, "c": 10.064}, "sites": [["Pr", "3a", 0, 0, 0], ["Pr", "18f", 0.0458, 0.1636, 0.3447], ["B", "3b", 0, 0, 0.5], ["Br", "18f", 0.0224, 0.589, 0.1663], ["Br", "18f", 0.0529, 0.1897, 0.8437]], "relaxed_in": "r²SCAN+rVV10", "starting_structure": "a calculated one from the Alexandria database"}, "ground_state": {"method": "r²SCAN+rVV10", "program": "our DFT code", "energy_above_hull_meV_per_atom": 12, "band_gap_eV": 0.0, "magnetic_order_without_4f_moments": "ferromagnetic"}, "notes_on_the_results": {"notes": ["The valence and conduction bands overlap, by at least 0.11 eV.", "Neither spin has a gap at the Fermi level in HSE06."]}, "run_times": {"this_property": ["Our DFT code, HSE06 single point with band energies (20 atoms, 3×3×3 k-mesh, bands at 6 k-points, spin-polarised): 15 min on 32 vCPUs (Intel Xeon)."]}}